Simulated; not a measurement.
{"formula": "K4La3PuS8", "space_group": "R-3m", "property": "relaxed structure and formation energy", "method": {"name": "r²SCAN+rVV10", "program": "dft", "known_error": "On compounds of Pa to Cm in our tests, with or without rVV10, it missed over 50 measured formation enthalpies by 0.07 to 0.08 eV per atom and 147 volumes by 2.2% on average."}, "notes": ["A learned potential took the relaxation's first steps, and DFT finished it. No distortion of lower symmetry was looked for, except any that an order of spins or orbitals brings, so the crystal may be unstable against one.", "The values with spin–orbit coupling rest on a further run, with no atom moved and the spins started along c. All the others leave it out. With Pa to Cm we haven't tested the coupling's effect on the formation energy against measurement, and it can differ much between functionals and between programs.", "The hull is built from a list of measured and predicted phases of these elements, in the same method. Most of those were relaxed by a learned potential and then loosely by DFT, which in a few left the potential's cell as it was.", "In our tests the cohesive energies of Th to Cm missed by up to 1 eV per atom.", "The density takes Pu's mass number as 244.", "A label such as K1 counts that element's sites, in the structure's order.", "Our list of phases has no other structure of this formula, so none was compared.", "A partly filled 5f shell has several states in r²SCAN, and a calculation can end in one that is up to 0.1 eV per atom above the lowest, with another gap and another ranking of the magnetic orders.", "The moments on plutonium are the spins alone, without the orbital moment, which opposes the spin and is usually as large or larger. The real moments on plutonium, and their order, may be quite different, or they may vanish. With five 5f electrons plutonium's real moment is about 1 μB at most, and with six it is zero, so a larger spin here doesn't mean a larger real moment.", "Plutonium has no stable isotope, so this crystal is radioactive.", "Whether the band gap is direct is left open, since the calculated cell is nearly 4 copies of a smaller one, whose bands it folds together. r²SCAN puts the filled 5f levels of plutonium too high and the empty ones too low, so the real gap may be much wider than r²SCAN's.", "With spin–orbit coupling a gap in r²SCAN+rVV10 is usually too narrow, so it needn't be nearer the real one than the gap without.", "r²SCAN+rVV10 can choose the wrong magnetic order, or give one to a crystal that really has none."], "caution": "Some of these results are doubtful; see the notes after them.", "values": {"formation_energy_eV_per_atom": -2.144, "energy_above_hull_meV_per_atom": 2, "cohesive_energy_eV_per_atom": 4.94, "band_gap_eV": 0.96, "density_g_per_cm3": 3.95, "volume_Å3_per_atom": 28.21, "magnetic_order": "ferromagnetic", "kind_of_order_is_decided_in_this_method": false, "net_moment_μB_per_formula_unit": 5.0, "formation_energy_with_spin_orbit_eV_per_atom": -2.14, "band_gap_with_spin_orbit_eV": 0.83, "dimensions_of_bonding": 3, "is_polar": false, "nearest_neighbours_Å": {"Pu–S": 2.84, "La–S": 2.9, "K–S": 3.21}, "neighbours": {"K1": "6 S at 3.26 Å [KS₆ octahedron, angles 83 to 97°]", "K2": "6 S at 3.21 Å [KS₆ octahedron, angles 81 to 99°]", "La": "6 S at 2.90 Å [LaS₆ octahedron, angles 84 to 96°]", "Pu": "6 S at 2.84 Å [PuS₆ octahedron, angles 86 to 94°]", "S1": "3 La at 2.90 Å and 3 K at 3.21 Å", "S2": "1 Pu at 2.84 Å, 2 La at 2.90 Å and 3 K (2 at 3.21 and 1 at 3.26 Å)"}, "lowest_mixture_of_other_formulas": [{"formula": "KLaS2", "space_group": "R-3m", "share_of_atoms": 0.75, "formation_energy_eV_per_atom": -2.205, "structure_is_from": "the Materials Project"}, {"formula": "KPuS2", "space_group": "R-3m", "share_of_atoms": 0.25, "formation_energy_eV_per_atom": -1.972, "structure_is_by_analogy": true}], "energy_above_that_mixture_meV_per_atom": 2}, "structure": {"cell": {"a": 8.48, "c": 21.745}, "sites": [["K", "3a", 0, 0, 0], ["K", "9e", 0.5, 0, 0], ["La", "9d", 0.5, 0, 0.5], ["Pu", "3b", 0, 0, 0.5], ["S", "6c", 0, 0, 0.2378], ["S", "18h", 0.1634, 0.8366, 0.5699]], "relaxed_in": "r²SCAN+rVV10", "before_relaxation": {"source": "a calculated one from the Alexandria database", "space_group": "R-3m", "cell": {"a": 8.521, "c": 22.051}, "sites": [["K", "3a", 0, 0, 0], ["K", "9e", 0.5, 0, 0], ["La", "9d", 0.5, 0, 0.5], ["Pu", "3b", 0, 0, 0.5], ["S", "6c", 0, 0, 0.2365], ["S", "18h", 0.1629, 0.8371, 0.5683]]}}, "notes_on_the_results": {"notes": ["Through its 6 S, La shares edges with 4 La and 2 Pu. Through its 6 S, Pu shares edges with 6 La. That count leaves out K.", "The formation energy is relative to bcc K, double hcp La, distorted δ-Pu (not its usual form, antiferromagnetic in r²SCAN+rVV10, unlike the real metal) and orthorhombic S₈.", "The magnetic order is undecided, since the lowest states are too close to rank with confidence."]}, "run_times": {"relaxation_and_ground_state": ["The learned potential PET-OMat, first guess at the structure, which DFT may not use (16 atoms): 8 s on 4 vCPUs (AMD EPYC).", "r²SCAN+rVV10 single point (16 atoms, 3×3×3 k-mesh, spin-polarised): 1.7 min on 4 vCPUs (Intel Xeon).", "r²SCAN+rVV10 single point, 18 runs (spin-polarised): from 18 s (16 atoms, 50 k-points, light settings) to 25 min (32 atoms, 60 k-points) on 16 vCPUs (Intel Xeon), summing to 39 min.", "r²SCAN+rVV10 relaxation, 3 runs (spin-polarised): from 1.8 min (16 atoms, 108 k-points, 6 steps) to 4.6 min (16 atoms, 48 k-points, 8 steps) on 16 vCPUs (Intel Xeon), summing to 9.8 min.", "r²SCAN+rVV10 single point with band energies, 3 runs (16 atoms, spin-polarised): from 34 s (3×3×3 k-mesh, bands at 13 k-points) to 79 s (108 k-points, bands at 111 k-points) on 16 vCPUs, summing to 2.9 min.", "r²SCAN+rVV10+SOC single point with band energies, 2 runs (16 atoms, 3×3×3 k-mesh): 4.7 min (bands at 13 k-points) and 14 min (with a search for the band edges over many further k-points) on 16 vCPUs (Intel Xeon).", "Together these used 19 vCPU-hours."]}}